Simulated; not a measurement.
{"material": "amorphous Zn₄₀In₃₄Sn₂₆ oxide", "family": "amorphous oxide semiconductors", "design": {"base": "In", "second": "Zn", "second_percent": 40, "third": "Sn", "third_percent": 26, "fourth": null, "fourth_percent": 0}, "nominal_atomic_percent": {"In": 13.99, "O": 58.85, "Sn": 10.7, "Zn": 16.46}, "method": "One cell of this glass, which learned potentials quenched from the melt and DFT then relaxed. One cell's values scatter about the glass's. Springs kept the hot anions from pairing. So fast a quench leaves more disorder than a real glass has, and the composition may really crystallise or unmix. VASP then calculated the cells in r²SCAN+rVV10 at one k-point, without spin. A cell counts as relaxed if no force is over 0.15 eV/Å. A learned potential proposes how the ions follow a strain or a field, and directions in which it slides are pinned. That can leave one cell's modulus a fifth too high. The moduli are Voigt's averages, an upper bound. Neighbours are counted within 1.32 times the cation's usual distance to its three nearest anions, and their means are over the cations. The mean bond length averages each kind of bond's median. The formation energy is from the elements' crystals and molecules, whose runs had their own cutoff and k-meshes, with no correction. The electrons' responses are plain r²SCAN's. ε∞ is from our DFT code, by perturbation theory on a 3×3×3 mesh, with the cells as VASP had relaxed them. The ions' part of κ is VASP's, with Born charges from a finite field at one k-point. The spectrum is VASP's, of independent electrons on a 3×3×3 mesh, with the empty bands raised by HSE06's shift. Tauc's line is fitted where α is 30,000 to 200,000 per cm, and no gap is given where it ends well below the cells' lowest transitions. The index is at 633 nm, from our DFT code's ε∞, with that spectrum's dispersion.", "check_against_measurements": {"summary": "Against measurements on dense films and bulk glasses of oxides and oxynitrides, this method's mean error, and its root-mean-square error in a change, were: density 1% low and 5% (45 cases); Young's modulus 18% low and 21% (29 cases); index 1% high and 3% (34 cases); dielectric constant κ 3% low and 37% (76 cases); Tauc gap 13% low and 23% (31 cases, and 1 with no value). Over amorphous materials of all sorts, they were 1% high and 2% for 50 bond lengths, and 1% high and 13% for 53 coordination numbers. No formation energy or thermal conductivity was compared. Those cases had ε∞ from VASP's finite field at one k-point, so the index and κ with our DFT code's ε∞ haven't been compared with measurements.", "properties": {"density": {"bar": "met", "least_change_taken_as_resolved": "12%"}, "Young's modulus": {"bar": "missed, with an error in a change of 21% (23% among films), against a bar of 11% and 64% for predicting no change", "least_change_taken_as_resolved": "26%"}, "refractive index": {"bar": "missed, with an error in a change of 4.1% among films, against a bar of 3.5% and 19% for predicting no change", "least_change_taken_as_resolved": "7%"}, "dielectric constant κ": {"bar": "missed, with an error in a change of 37% (45% among films), against a bar of 15% and 90% for predicting no change", "least_change_taken_as_resolved": "57%"}, "mean bond length": {"bar": "missed, with an error in a change of 2.7% among films, against a bar of 2% and 22% for predicting no change", "least_change_taken_as_resolved": "4%"}, "mean coordination number": {"bar": "missed, with an error in a change of 13% (15% among films), against a bar of 10% and 69% for predicting no change", "least_change_taken_as_resolved": "17%"}}}, "atoms_in_the_cell": {"In": 14, "O": 57, "Sn": 10, "Zn": 16}, "density_g_per_cm3": 6.399, "youngs_modulus_gpa": 99.523, "mean_coordination": 5.375, "mean_bond_length_angstrom": 2.082, "formation_energy_ev_per_atom": -1.702, "static_dielectric_constant": 16.392, "refractive_index": 2.154, "bulk_modulus_gpa": 102.107, "shear_modulus_gpa": 37.204, "electronic_dielectric_constant": 4.403, "hse06_gap_between_levels_at_gamma_ev": 1.628, "failures": [], "structure_from_the_learned_potential": {"cubic_cell_side_angstrom": 10.738, "positions_angstrom": {"In": [[0.06, 5.104, 0.27], [9.014, 9.926, 8.201], [8.943, 2.505, 2.465], [3.149, 6.843, 10.429], [7.591, 4.714, 10.403], [0.866, 2.303, 5.368], [9.944, 2.097, 9.932], [1.366, 10.675, 8.456], [3.445, 4.618, 2.47], [5.771, 1.674, 1.432], [2.802, 5.236, 6.062], [3.416, 1.03, 3.651], [8.634, 7.175, 2.352], [2.04, 2.185, 0.999]], "O": [[3.333, 0.698, 8.796], [4.499, 1.978, 5.192], [7.653, 0.467, 1.849], [2.356, 0.125, 1.582], [10.227, 3.429, 6.485], [3.566, 5.445, 8.69], [5.865, 0.128, 10.282], [1.135, 6.775, 10.194], [6.962, 0.32, 4.766], [7.996, 6.035, 4.118], [4.664, 7.949, 9.357], [8.767, 5.941, 6.842], [10.204, 0.955, 7.92], [3.636, 7.383, 6.112], [4.662, 10.23, 6.847], [9.604, 9.132, 0.822], [10.708, 8.917, 8.708], [8.619, 8.886, 3.621], [5.059, 5.315, 6.263], [1.769, 2.194, 3.602], [3.979, 2.566, 2.082], [0.729, 8.744, 5.888], [7.503, 3.21, 5.819], [0.731, 0.616, 10.31], [6.498, 7.806, 7.077], [6.866, 8.501, 1.607], [2.479, 8.934, 7.958], [7.857, 8.642, 9.38], [10.525, 1.588, 1.586], [6.459, 5.458, 8.716], [6.193, 2.997, 10.562], [3.334, 9.72, 4.18], [8.17, 2.897, 8.525], [1.514, 4.191, 1.534], [9.917, 3.678, 3.857], [5.07, 0.006, 2.524], [9.186, 6.087, 9.77], [2.835, 3.003, 10.019], [10.362, 6.189, 2.023], [7.369, 0.489, 7.428], [2.071, 0.562, 6.328], [5.076, 5.737, 3.276], [1.164, 5.782, 7.25], [2.469, 3.209, 6.81], [6.09, 8.497, 4.578], [5.338, 2.578, 7.953], [4.319, 5.319, 0.648], [6.903, 2.914, 2.923], [0.53, 9.72, 3.261], [3.786, 7.788, 1.441], [0.193, 3.854, 9.285], [8.595, 9.127, 6.239], [9.806, 0.949, 5.185], [9.084, 3.555, 0.582], [8.418, 0.617, 9.923], [7.193, 5.835, 1.39], [2.229, 5.164, 4.1]], "Sn": [[6.692, 1.594, 9.109], [10.066, 9.693, 4.81], [8.855, 1.983, 6.743], [6.792, 9.829, 3.187], [4.933, 6.685, 7.819], [2.731, 9.268, 5.97], [0.349, 10.426, 1.447], [7.625, 9.819, 0.246], [3.781, 1.601, 7.039], [6.482, 9.716, 6.222]], "Zn": [[4.995, 6.879, 4.766], [6.786, 4.85, 3.107], [6.375, 4.127, 7.163], [2.018, 4.022, 8.604], [6.311, 2.171, 4.676], [0.997, 7.59, 7.72], [7.912, 6.887, 8.413], [10.183, 4.986, 7.813], [4.284, 9.77, 8.928], [3.474, 9.388, 2.237], [0.539, 4.863, 3.193], [4.46, 3.97, 9.986], [5.457, 6.823, 1.518], [7.944, 7.268, 5.607], [10.199, 7.804, 10.232], [8.946, 4.646, 5.25]]}}, "structure_relaxed_by_dft": {"cubic_cell_side_angstrom": 10.724, "positions_angstrom": {"In": [[0.06, 5.095, 0.272], [9.002, 9.915, 8.185], [8.932, 2.498, 2.469], [3.147, 6.828, 10.409], [7.576, 4.71, 10.39], [0.867, 2.303, 5.373], [9.931, 2.093, 9.926], [1.364, 10.646, 8.449], [3.443, 4.626, 2.453], [5.761, 1.681, 1.438], [2.81, 5.223, 6.046], [3.407, 1.04, 3.643], [8.634, 7.169, 2.348], [2.06, 2.178, 0.97]], "O": [[3.323, 0.694, 8.8], [4.49, 1.967, 5.195], [7.645, 0.463, 1.845], [2.356, 0.118, 1.58], [10.213, 3.424, 6.475], [3.557, 5.444, 8.675], [5.848, 0.117, 10.257], [1.135, 6.757, 10.149], [6.956, 0.322, 4.761], [7.984, 6.037, 4.109], [4.671, 7.939, 9.36], [8.751, 5.926, 6.835], [10.196, 0.957, 7.909], [3.634, 7.372, 6.109], [4.653, 10.221, 6.85], [9.586, 9.114, 0.828], [10.686, 8.902, 8.697], [8.61, 8.877, 3.612], [5.053, 5.305, 6.251], [1.753, 2.194, 3.601], [3.973, 2.571, 2.077], [0.725, 8.72, 5.877], [7.495, 3.206, 5.807], [0.73, 0.604, 10.295], [6.489, 7.798, 7.069], [6.84, 8.491, 1.6], [2.478, 8.901, 7.964], [7.834, 8.637, 9.363], [10.503, 1.58, 1.58], [6.444, 5.448, 8.708], [6.192, 2.989, 10.551], [3.328, 9.721, 4.188], [8.158, 2.901, 8.513], [1.521, 4.184, 1.522], [9.899, 3.684, 3.84], [5.06, 0.009, 2.525], [9.171, 6.079, 9.764], [2.844, 3.01, 9.988], [10.376, 6.206, 2.017], [7.351, 0.495, 7.417], [2.061, 0.552, 6.33], [5.068, 5.72, 3.27], [1.165, 5.753, 7.236], [2.469, 3.207, 6.799], [6.068, 8.495, 4.571], [5.327, 2.579, 7.949], [4.335, 5.316, 0.636], [6.889, 2.905, 2.915], [0.529, 9.722, 3.261], [3.764, 7.77, 1.438], [0.186, 3.842, 9.275], [8.581, 9.115, 6.232], [9.786, 0.952, 5.168], [9.066, 3.554, 0.589], [8.403, 0.619, 9.911], [7.204, 5.835, 1.387], [2.237, 5.18, 4.086]], "Sn": [[6.678, 1.594, 9.096], [10.05, 9.681, 4.807], [8.839, 1.978, 6.732], [6.777, 9.818, 3.184], [4.926, 6.685, 7.81], [2.726, 9.244, 5.974], [0.351, 10.413, 1.445], [7.61, 9.805, 0.245], [3.771, 1.596, 7.045], [6.466, 9.708, 6.214]], "Zn": [[5.0, 6.866, 4.757], [6.78, 4.839, 3.097], [6.376, 4.125, 7.152], [2.003, 4.033, 8.588], [6.299, 2.174, 4.671], [0.997, 7.555, 7.736], [7.902, 6.883, 8.403], [10.162, 4.974, 7.804], [4.31, 9.77, 8.954], [3.459, 9.355, 2.264], [0.546, 4.861, 3.188], [4.473, 3.973, 9.944], [5.462, 6.825, 1.508], [7.938, 7.257, 5.601], [10.189, 7.791, 10.227], [8.937, 4.639, 5.234]]}}, "run_times": ["r²SCAN response to a field in our DFT code, 4 runs (97 to 102 atoms): 26 to 31 s each on one H100."]}